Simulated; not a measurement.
{"material": "Pbcn Mo₂C(010) on P6₃/mmc WB₂(0001)", "family": "joints between two conductors", "design": {"substrate": "WB2", "film": "Mo2C", "fit": 1}, "method": "One abrupt interface between two stoichiometric slabs in vacuum, at 0 K, with the film strained to the substrate. Indices are on the axes of each space group's standard setting. Each crystal was relaxed beforehand in r²SCAN+rVV10 in VASP. The learned potential PET-MAD ranked its faces and endings, and with D3 chose the arrangement, and but for magnetic metals and some other magnets set the film's thinning and inner displacements and each slab's far face, which DFT holds as they are. r²SCAN+rVV10 in our DFT code (PAW, 480 eV, dipole correction) relaxed up to 6 Å on each side of the interface, and the same atoms of each slab alone, for up to three pairs of endings. The values are those of the pair with the highest work of separation less the cost of its two cuts, which is the potential's less what the bare slabs gain in DFT.", "check_against_measurements": {"summary": "The works were compared with published values for 30 pairs. The 6 pairs of solid elements, whose values rest on estimated surface energies, were 0.27 J/m² off (root mean square), but the 24 of a metal on a carbide, nitride or boride, mostly measured as liquid drops and then raised by 28% (the median by which the solid metals' calculated surface energies exceed their liquids' measured surface tensions), were 1.3 J/m² too high on average, and their differences hardly beat predicting none (1.15 against 1.26 J/m²). The work functions of 41 faces, nearly all of elements, were 0.31 eV off, and 0.11 eV too low on average. Works between other compounds, and the distance, are unchecked. About a fifth of the library was added after this comparison: most of its magnets, ordered alloys and semimetals, every crystal of over 24 atoms, and those with Pr, Nd or a noble gas.", "properties": {"work of separation": {"bar": "missed, with an error in a change of 1.18 J/m², against a bar of 0.45 and 1.44 for predicting no change", "least_change_taken_as_resolved": "1.45 J/m²"}, "contact potential": {"bar": "missed, with an error in a change of 0.41 eV, against a bar of 0.30 and 0.82 for predicting no change", "least_change_taken_as_resolved": "0.45 eV"}}}, "warnings": ["Nothing tests how far the two crystals would react in time, or whether this interface could be grown. Other faces, endings or oxygen contents can give very different values."], "caution": "Some of these results are doubtful; see the notes after them.", "substrate": {"formula": "WB2", "space_group": "P6_3/mmc", "lattice_lengths_A": [3.006, 3.006, 13.93], "face": "(0001)", "cells_in_the_ending": 1, "outer_planes_before_relaxing": "W, B at 1.6 Å, B at 2.2 Å", "on_the_relaxed_bare_face": "each element's outermost atom lies at a depth of 0.0 Å for W and 1.5 Å for B", "bare_work_function_eV": 4.9}, "film": {"formula": "Mo2C", "space_group": "Pbcn", "lattice_lengths_A": [4.721, 6.046, 5.207], "face": "(010)", "cells_in_the_ending": 1, "outer_planes_before_relaxing": "Mo₂C, Mo₂C at 1.5 Å", "on_the_relaxed_bare_face": "each element's outermost atom lies at a depth of 0.0 Å for C and 0.2 Å for Mo", "note": "The lattice lengths are the unstrained crystal's, and the bare levels the strained film's.", "bare_work_function_eV": 4.51}, "fit": "2 cells of Mo₂C(010) on 6 of WB₂(0001), with [001] along [1-100], in 46.9 Å² and 120 atoms; the film is strained by +0.0% and −4.5% in the plane and +2.7% along its normal", "values": {"work_of_separation_J_per_m2": 5.59, "shortest_distance_across_A": 2.15, "contact_potential_eV": -0.39}, "standard_errors": {"work_of_separation_J_per_m2": 0.18, "contact_potential_eV": 0.12, "shortest_distance_across_A": 0.01}, "definitions": {"work_of_separation_J_per_m2": "The energy to part the interface into two relaxed slabs, with the film still strained.", "shortest_distance_across_A": "The shortest distance between an atom of the substrate and one of the film.", "contact_potential_eV": "The film's work function less the substrate's, on the bare faces that join.", "standard_errors": "Rough allowances for tied endings, a field in a slab, charge in r²SCAN's bands or a semimetal's gap on the k-mesh. They aren't statistical, and leave out the method's own error."}, "search": ["the learned potential PET-MAD, with D3's dispersion, relaxed 32 placings of 4 pairs of endings, and has a work of separation of 5.62 J/m² for this one", "WB₂ ends, before relaxing and in one cell of its face, in W, B at 1.6 Å, B at 2.2 Å", "Mo₂C ends, before relaxing and in one cell of its face, in Mo₂C, Mo₂C at 1.5 Å"], "other_endings": ["in the same DFT with Mo₂C ending in another arrangement of the same planes, which ranks 0.41 J/m² behind: contact potential −0.64 eV and work of separation 5.22 J/m², with a bare work function of 4.27 eV for Mo₂C and C–W nearest across (its joined cell's furthest atom, of C, moved 0.53 Å)", "another pair of endings ties with the first, in this ranking or in the potential's alone, so its values could have come first"], "bonding": "shortest distance across 2.15 Å (C–W, the film's atom first); contacts within 1.17 times their covalent radii and 0.7 Å of both atoms' shortest: C–W 12.8 per nm² at 2.15–2.66 Å, Mo–W 17.0 per nm² at 2.59–2.92 Å", "structure": {"cell_A": [[0.0, 5.206, 0.0], [-9.018, 0.0, 0.0], [0.0, 0.0, 38.4]], "symbols": "B B W B B W B B W B B W B B W B B W B B W B B W B B W B B W B B W B B W B B W B B W B B W B B W B B W B B W B B W B B W B B W B B W B B W B B W Mo Mo C C Mo Mo Mo Mo C C Mo Mo Mo Mo C C Mo Mo Mo Mo C C Mo Mo Mo Mo C C Mo Mo Mo Mo C C Mo Mo Mo Mo C C Mo Mo Mo Mo C C Mo Mo", "substrate_atoms": 72, "positions_from_the_learned_potential_A": [[-6.01, 5.2, 6.55], [-6.01, 1.73, 6.53], [-4.51, 0.87, 8.11], [-6.01, 1.73, 9.7], [-4.51, 0.86, 10.35], [-6.01, 1.74, 11.91], [-6.01, 0.0, 13.51], [-4.51, 0.87, 13.51], [-6.01, 1.75, 15.09], [-4.51, 0.88, 16.65], [-6.0, 1.79, 17.31], [-4.55, 0.97, 18.89], [-7.51, 2.6, 6.55], [-7.51, 4.34, 6.53], [-6.01, 3.47, 8.11], [-7.51, 4.34, 9.7], [-6.01, 3.47, 10.35], [-7.51, 4.34, 11.91], [-7.51, 2.6, 13.51], [-6.01, 3.47, 13.51], [-7.52, 4.35, 15.08], [-6.01, 3.5, 16.64], [-7.55, 4.38, 17.29], [-6.05, 3.66, 18.81], [-3.0, 5.2, 6.55], [-3.0, 1.73, 6.53], [-1.5, 0.87, 8.11], [-3.01, 1.73, 9.7], [-1.5, 0.86, 10.35], [-3.01, 1.74, 11.91], [-3.01, 0.0, 13.51], [-1.5, 0.87, 13.51], [-3.0, 1.73, 15.1], [-1.51, 0.83, 16.72], [-2.99, 1.69, 17.34], [-1.51, 0.73, 19.02], [-4.51, 2.6, 6.55], [-4.51, 4.34, 6.53], [-3.0, 3.47, 8.11], [-4.51, 4.34, 9.7], [-3.01, 3.47, 10.35], [-4.51, 4.34, 11.91], [-4.51, 2.6, 13.51], [-3.01, 3.47, 13.51], [-4.5, 4.35, 15.09], [-3.0, 3.46, 16.67], [-4.48, 4.37, 17.31], [-3.01, 3.38, 18.87], [-9.02, 5.2, 6.55], [-9.02, 1.73, 6.53], [-7.51, 0.87, 8.11], [-9.02, 1.73, 9.7], [-7.51, 0.86, 10.35], [-9.02, 1.74, 11.91], [0.0, 0.0, 13.51], [-7.51, 0.87, 13.51], [-0.01, 1.72, 15.1], [-7.52, 0.88, 16.65], [-0.03, 1.67, 17.33], [-7.51, 0.97, 18.86], [-1.5, 2.6, 6.55], [-1.5, 4.34, 6.53], [-9.01, 3.47, 8.11], [-1.5, 4.34, 9.7], [-9.02, 3.47, 10.35], [-1.5, 4.34, 11.91], [-1.5, 2.6, 13.51], [0.0, 3.47, 13.51], [-1.51, 4.33, 15.1], [-0.02, 3.46, 16.64], [-1.49, 4.29, 17.36], [-8.93, 3.33, 18.83], [-8.29, 2.09, 31.6], [-1.2, 0.3, 31.6], [-0.23, 3.8, 31.87], [-6.99, 1.2, 30.23], [-8.15, 4.68, 30.19], [-1.32, 2.92, 30.19], [-1.34, 0.31, 28.68], [-8.14, 2.08, 28.68], [-6.99, 3.8, 28.67], [-0.23, 1.2, 27.12], [-1.38, 2.92, 27.11], [-8.1, 4.68, 27.11], [-8.11, 2.08, 25.6], [-1.37, 0.32, 25.6], [-0.23, 3.8, 25.59], [-7.05, 1.21, 24.04], [-8.15, 4.68, 24.03], [-1.32, 2.91, 24.01], [-1.37, 0.4, 22.35], [-8.15, 2.04, 22.4], [-7.02, 3.79, 22.48], [-0.09, 1.4, 20.49], [-1.35, 3.02, 21.04], [-8.18, 4.74, 21.02], [-3.78, 2.09, 31.6], [-5.71, 0.3, 31.6], [-4.74, 3.8, 31.87], [-2.49, 1.2, 30.23], [-3.64, 4.68, 30.19], [-5.83, 2.92, 30.19], [-5.85, 0.31, 28.68], [-3.63, 2.08, 28.68], [-2.49, 3.8, 28.67], [-4.74, 1.2, 27.12], [-5.89, 2.92, 27.11], [-3.59, 4.68, 27.11], [-3.59, 2.07, 25.58], [-5.89, 0.31, 25.59], [-4.74, 3.79, 25.6], [-2.43, 1.17, 24.03], [-3.61, 4.68, 24.05], [-5.88, 2.93, 24.05], [-5.84, 0.28, 22.63], [-3.62, 2.06, 22.59], [-2.48, 3.82, 22.55], [-4.75, 1.12, 21.01], [-5.75, 2.8, 21.13], [-3.73, 4.62, 21.08]], "relaxed_positions_A": [[-6.01, 5.2, 6.55], [-6.01, 1.73, 6.53], [-4.51, 0.87, 8.11], [-6.01, 1.73, 9.7], [-4.51, 0.86, 10.35], [-6.01, 1.74, 11.91], [-6.01, 0.0, 13.51], [-4.51, 0.87, 13.51], [-6.0, 1.74, 15.11], [-4.5, 0.92, 16.75], [-6.0, 1.78, 17.38], [-4.49, 1.01, 19.01], [-7.51, 2.6, 6.55], [-7.51, 4.34, 6.53], [-6.01, 3.47, 8.11], [-7.51, 4.34, 9.7], [-6.01, 3.47, 10.35], [-7.51, 4.34, 11.91], [-7.51, 2.6, 13.51], [-6.01, 3.47, 13.51], [-7.51, 4.34, 15.08], [-6.0, 3.49, 16.68], [-7.53, 4.33, 17.29], [-6.07, 3.65, 18.85], [-3.0, 5.2, 6.55], [-3.0, 1.73, 6.53], [-1.5, 0.87, 8.11], [-3.01, 1.73, 9.7], [-1.5, 0.86, 10.35], [-3.01, 1.74, 11.91], [-3.01, 0.0, 13.51], [-1.5, 0.87, 13.51], [-3.01, 1.74, 15.12], [-1.51, 0.86, 16.67], [-2.99, 1.77, 17.35], [-1.48, 0.79, 18.85], [-4.51, 2.6, 6.55], [-4.51, 4.34, 6.53], [-3.0, 3.47, 8.11], [-4.51, 4.34, 9.7], [-3.01, 3.47, 10.35], [-4.51, 4.34, 11.91], [-4.51, 2.6, 13.51], [-3.01, 3.47, 13.51], [-4.5, 4.36, 15.11], [-3.0, 3.49, 16.68], [-4.5, 4.4, 17.35], [-2.96, 3.59, 18.88], [-9.02, 5.2, 6.55], [-9.02, 1.73, 6.53], [-7.51, 0.87, 8.11], [-9.02, 1.73, 9.7], [-7.51, 0.86, 10.35], [-9.02, 1.74, 11.91], [0.0, 0.0, 13.51], [-7.51, 0.87, 13.51], [-0.0, 1.74, 15.09], [-7.5, 0.87, 16.68], [-0.0, 1.67, 17.3], [-7.51, 0.8, 18.86], [-1.5, 2.6, 6.55], [-1.5, 4.34, 6.53], [-9.01, 3.47, 8.11], [-1.5, 4.34, 9.7], [-9.02, 3.47, 10.35], [-1.5, 4.34, 11.91], [-1.5, 2.6, 13.51], [0.0, 3.47, 13.51], [-1.5, 4.33, 15.08], [0.0, 3.46, 16.68], [-1.49, 4.32, 17.3], [-9.02, 3.31, 18.88], [-9.17, 1.58, 31.58], [-2.08, -0.2, 31.58], [-1.11, 3.29, 31.84], [-7.87, 0.69, 30.2], [-9.03, 4.17, 30.17], [-2.2, 2.41, 30.16], [-2.22, -0.2, 28.66], [-9.02, 1.58, 28.66], [-7.87, 3.29, 28.64], [-1.11, 0.69, 27.1], [-2.26, 2.41, 27.08], [-8.98, 4.17, 27.08], [-8.96, 1.59, 25.61], [-2.26, -0.19, 25.56], [-1.11, 3.29, 25.57], [-7.85, 0.72, 24.02], [-9.02, 4.23, 24.03], [-2.22, 2.36, 24.01], [-2.19, -0.28, 22.52], [-9.04, 1.68, 22.59], [-7.92, 3.43, 22.42], [0.02, 1.56, 20.34], [-2.06, 2.28, 20.99], [-9.1, 4.7, 21.06], [-4.66, 1.58, 31.58], [-6.58, -0.2, 31.58], [-5.62, 3.29, 31.84], [-3.36, 0.69, 30.2], [-4.52, 4.17, 30.17], [-6.71, 2.41, 30.16], [-6.73, -0.2, 28.66], [-4.51, 1.58, 28.66], [-3.36, 3.29, 28.64], [-5.62, 0.69, 27.1], [-6.77, 2.41, 27.08], [-4.47, 4.17, 27.08], [-4.48, 1.56, 25.57], [-6.75, -0.19, 25.56], [-5.61, 3.29, 25.56], [-3.38, 0.66, 23.97], [-4.51, 4.13, 23.97], [-6.73, 2.46, 23.97], [-6.68, -0.17, 22.51], [-4.48, 1.46, 22.36], [-3.32, 3.19, 22.44], [-5.84, 0.44, 20.58], [-6.85, 2.3, 21.0], [-4.54, 4.01, 21.01]], "largest_force_eV_per_A": 0.071}, "notes_on_the_results": {"warnings": ["The joined cell has rearranged, moving an atom of C in Mo₂C by 1.5 Å, and another search could end elsewhere."]}, "run_times": ["structure search with the learned potential PET-MAD and D3 (120 atoms): 267 s on 16 vCPUs (AMD EPYC).", "r²SCAN+rVV10 relaxation of a slab in our DFT code, 6 runs (48 to 120 atoms): 77 to 753 s each on 16 vCPUs (Intel Xeon).", "r²SCAN+rVV10 single point of a slab in our DFT code, 5 runs (48 to 120 atoms): 40 to 274 s each on 16 vCPUs (Intel Xeon)."]}